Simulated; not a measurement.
{"formula": "KSb5S8", "space_group": "Pc", "property": "relaxed structure and ground state", "method": {"name": "LAK", "program": "VASP 6.6.1", "in_general": "The crystal is relaxed with density functional theory in VASP, a plane-wave PAW code, using LAK, a meta-GGA functional, with spin. DFT starts from a learned potential's guess (PET-MAD or PET-OMat) where that lies near the starting structure, and from the starting structure too where the guess goes far. A few collinear magnetic orders are tried wherever a moment survives, and the relaxation keeps the starting symmetry unless such an order lowers it. All this is at 0 K, for perfectly ordered crystals, without zero-point energy, spin–orbit coupling, a Hubbard U or long-range dispersion forces. VASP gives the energies, forces and stresses, and our own optimiser moves the atoms and the cell, with the stress corrected for the finite cutoff."}, "structure": {"cell": {"a": 8.488, "b": 20.327, "c": 12.557, "beta": 131.24}, "sites": [["K", "2a", 0, 0.0527, 0], ["K", "2a", 0.0781, 0.4446, 0.2666], ["Sb", "2a", 0.0624, 0.119, 0.7343], ["Sb", "2a", 0.3086, 0.2579, 0.2615], ["Sb", "2a", 0.3266, 0.241, 0.5749], ["Sb", "2a", 0.4527, 0.3755, 0.0537], ["Sb", "2a", 0.4928, 0.0422, 0.471], ["Sb", "2a", 0.507, 0.4683, 0.7199], ["Sb", "2a", 0.7174, 0.1383, 0.3232], ["Sb", "2a", 0.7305, 0.2179, 0.0177], ["Sb", "2a", 0.9074, 0.2904, 0.8299], ["Sb", "2a", 0.9608, 0.3527, 0.5393], ["S", "2a", 0.0758, 0.1635, 0.2123], ["S", "2a", 0.0745, 0.3993, 0.8566], ["S", "2a", 0.0831, 0.1022, 0.549], ["S", "2a", 0.1175, 0.4625, 0.5627], ["S", "2a", 0.2676, 0.2832, 0.7309], ["S", "2a", 0.3432, 0.2349, 0.0909], ["S", "2a", 0.4048, 0.0768, 0.9524], ["S", "2a", 0.4808, 0.4095, 0.2552], ["S", "2a", 0.5527, 0.336, 0.6162], ["S", "2a", 0.5272, 0.0342, 0.2904], ["S", "2a", 0.5442, 0.4955, 0.0483], ["S", "2a", 0.6518, 0.1962, 0.4626], ["S", "2a", 0.6724, 0.1703, 0.8171], ["S", "2a", 0.8808, 0.3234, 0.0114], ["S", "2a", 0.8654, 0.0145, 0.6855], ["S", "2a", 0.9765, 0.3048, 0.3673]], "relaxed_in": "LAK", "starting_structure": "a calculated one from the Materials Project", "before_relaxation": {"space_group": "Pc", "cell": {"a": 8.375, "b": 19.658, "c": 12.339, "beta": 131.91}, "sites": [["K", "2a", 0, 0.0506, 0], ["K", "2a", 0.0701, 0.4425, 0.2672], ["Sb", "2a", 0.0694, 0.1277, 0.739], ["Sb", "2a", 0.2727, 0.2591, 0.261], ["Sb", "2a", 0.2852, 0.2284, 0.5671], ["Sb", "2a", 0.4382, 0.3729, 0.059], ["Sb", "2a", 0.4984, 0.0451, 0.4709], ["Sb", "2a", 0.4991, 0.4591, 0.72], ["Sb", "2a", 0.6744, 0.1516, 0.2994], ["Sb", "2a", 0.695, 0.2163, 0.0095], ["Sb", "2a", 0.8708, 0.2893, 0.8156], ["Sb", "2a", 0.9265, 0.3507, 0.5367], ["S", "2a", 0.0456, 0.1606, 0.2173], ["S", "2a", 0.0553, 0.4003, 0.8542], ["S", "2a", 0.0817, 0.1117, 0.5479], ["S", "2a", 0.1004, 0.459, 0.5546], ["S", "2a", 0.2536, 0.2793, 0.734], ["S", "2a", 0.3062, 0.2233, 0.0896], ["S", "2a", 0.4256, 0.0807, 0.9591], ["S", "2a", 0.4696, 0.4059, 0.2628], ["S", "2a", 0.5157, 0.341, 0.6089], ["S", "2a", 0.5184, 0.037, 0.2827], ["S", "2a", 0.5389, 0.4934, 0.0532], ["S", "2a", 0.6364, 0.1969, 0.4676], ["S", "2a", 0.6543, 0.1684, 0.8114], ["S", "2a", 0.8676, 0.3228, 0.0107], ["S", "2a", 0.8795, 0.0176, 0.6876], ["S", "2a", 0.9205, 0.2935, 0.3573]]}}, "values": {"volume_Å3_per_atom": 29.09, "density_g_per_cm3": 3.69, "formation_energy_eV_per_atom": -0.488, "band_gap_eV": 1.96, "least_direct_gap_eV": 2.0, "magnetic_order": "none"}, "notes_on_the_results": {"notes": ["Relaxed KSb₅S₈: space group Pc, 56 atoms in the primitive cell, 29.09 Å³ per atom, 3.69 g/cm³", "Neighbours: K1 has 8 S at 3.20 to 3.89 Å [1 more S at 4.37 Å]. K2 has 8 S at 3.35 to 3.59 Å [1 more S at 4.13 Å]. Sb1, Sb2, Sb4 and Sb6 have 4 S (3 at 2.39 to 2.60 and 1 at 3.12 to 3.25 Å) [SbS₃ trigonal pyramid; more S from 3.43 Å]. Sb3 has 4 S at 2.47 to 2.86 Å [SbS₄, all to one side, with angles of 86 to 171°; 1 more S at 3.38 Å]. Sb5, Sb8 and Sb10 have 3 S at 2.43 to 2.52 Å [SbS₃ trigonal pyramid]. Sb7 has 4 S (3 at 2.46 to 2.57 and 1 at 3.20 Å) [SbS₃ trigonal pyramid; 1 more S at 3.74 Å]. Sb9 has 5 S (3 at 2.52 to 2.54 and 2 at 3.09 to 3.12 Å) [SbS₃ trigonal pyramid]. S1, S2, S3 and S16 have 2 Sb at 2.45 to 2.66 Å (90 to 102° apart) and 1 K at 3.20 to 3.44 Å. S4, S10, S11 and S15 have 2 Sb at 2.48 to 2.57 Å (93 to 117° apart) and 2 K at 3.35 to 3.57 Å. S5 has 2 Sb at 2.47 and 2.51 Å (93° apart). S6 has 4 Sb (1 at 2.39 and 3 at 3.12 to 3.20 Å). S7 has 2 Sb at 2.49 and 2.50 Å (120° apart) and 1 K at 3.89 Å. S8 has 2 Sb at 2.48 and 2.56 Å (93° apart) and 1 K at 3.59 Å. S9 has 3 Sb (1 at 2.52, 1 at 2.54 and 1 at 3.12 Å, the nearest two 99° apart). S12 has 3 Sb (1 at 2.46, 1 at 2.60 and 1 at 3.25 Å, the nearest two 100° apart). S13 has 3 Sb (1 at 2.43, 1 at 2.86 and 1 at 3.09 Å) and 1 K at 3.21 Å. S14 has 3 Sb (2 at 2.52 and 1 at 3.13 Å, the nearest two 99° apart) and 1 K at 3.47 Å. The shortest Sb–Sb distance is 3.63 Å and K–Sb 3.94 Å.", "DFT ends in this structure both from the starting structure and from a learned potential's guess.", "Formation energy: −0.488 eV per atom, from bcc K (space group Im-3m), rhombohedral Sb (space group R-3m) and orthorhombic S₈ (space group Fddd).", "Magnetism: no moments survive from a start with parallel spins.", "Band gap (LAK): 1.96 eV, indirect, from a point near k = (0.15, 0, 0.28) to the zone-boundary point k = (0, 0.5, 0). The least direct gap is 2.00 eV, at Γ. Here k is in the reciprocal axes of the conventional cell."]}, "run_times": {"this_calculation": ["The learned potential PET-MAD, first guess at the structure, which DFT may not use (56 atoms): 15 s on 4 vCPUs (Intel Xeon).", "VASP, LAK single point, 3 runs (56 atoms): from 29 min (4 k-points, spin-polarised, light settings) to 92 min (16 k-points) on 16 vCPUs, summing to 2.5 h.", "The learned potential PET-OMat, finite-difference Hessian to precondition DFT's relaxation, 2 runs (56 atoms): 35 to 36 s each on 4 vCPUs (AMD EPYC).", "VASP, LAK relaxation, 2 runs (56 atoms, 4 k-points): 3.6 h (17 steps) and 4.5 h (23 steps) on 16 vCPUs (Intel Xeon).", "VASP, LAK single point with band energies (56 atoms, 8 k-points, bands at 78 k-points): 4.7 h on 16 vCPUs (AMD EPYC).", "Together these used 244 vCPU-hours."]}}